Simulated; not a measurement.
{"title": "Selective deposition: Mo(CO)₆ [hexacarbonylmolybdenum] on a layer of the inhibitor BuCCH [1-hexyne] on bare TiN(100)", "layer": {"each_molecule_binds_by": "BuCCH → C₆H₉* + ½ H₂", "molecules_in_the_full_cell": 10, "molecules_per_nm2": 5.6, "note": "The layer is taken as given here, whether or not it would form and last at a process's temperature."}, "notation": "A star marks what is bound to the surface, and an inhibitor's group is written as its formula in square brackets.", "series": [{"series": "Selective deposition: Mo(CO)₆ [hexacarbonylmolybdenum] on a layer of BuCCH [1-hexyne] on each surface", "what_changes": "the surface"}, {"series": "Selective deposition: each precursor on a layer of BuCCH [1-hexyne] on bare TiN(100)", "what_changes": "the precursor"}, {"series": "Selective deposition: Mo(CO)₆ [hexacarbonylmolybdenum] on a layer of each inhibitor on bare TiN(100)", "what_changes": "the inhibitor"}], "method": {"slab": "The slab was cut from the bulk crystal, with 4 atomic layers. The lowest 2 are held at the bulk's places. Its pattern was then repeated in a wider cell. Learned potentials proposed the layer's packing. For this record DFT relaxed all but the 80 held atoms of the slab's 310 (Ti₈₀C₆₀H₉₀N₈₀), in a periodic cell of 13.36 by 13.36 Å at 90° (1.78 nm²) that is 32.5 Å high. Those atoms and that height are the full layer's.", "dft": "Plane-wave PAW DFT, with a cutoff of 540 eV (around which the plane waves fade out), a 2×2 mesh of k-points shifted from Γ by 0.5 and 0.5 of a step, Gaussian smearing of 0.2 eV and a dipole correction. Each gas is one molecule in a box, at the same cutoff. Structures were converged on r²SCAN+rVV10's own forces, to 0.05 eV/Å, or at worst 0.1, unless a doubt says otherwise, by our optimiser, in which a learned potential only chooses the next point. Each energy is then a single point with a search for lower electronic states, magnetic ones included. The values in optB88-vdW and rev-vdW-DF2 are such single points on r²SCAN+rVV10's structures, and not those methods' own minima or saddles.", "search": "The structures were proposed by the potential PET-MAD (PET-MAD-S 1.6, learned from r²SCAN without spin), with D3(BJ) added. For binding, the whole precursor was dropped on the layer from up to 32 starts, and the lowest were briefly annealed with the layer. A reaction's own start counts as bound too, unless the potential's way in to it has a hump that would hinder it. A lower start behind such a hump is noted, or listed as a reaction if it binds by over 1.8 eV. Each search's energies count from the lowest, in DFT, of a few forms of the layer alone, among them any lower one that it had itself made. These reactions were searched, unless a note says otherwise: the sort that is fastest on the clean face and up to two others, at the roomiest places that the layer leaves, and the likeliest of a few sorts of attack on the inhibitor. For each, the precursor was lowered into the layer from up to 32 starts, held with its bonds half made, and annealed. The lowest structures were climbed to saddles, or scanned along those bonds. Where the top was low, the precursor was also drawn back out by stages, to look for a higher point on its way in. DFT then converged the best path's top and its products, but didn't follow the path between them. A saddle has a negative curvature in DFT along the reacting bonds, and may have soft unstable motions besides. Where none was reached, the top is a structure that springs held, without the springs' energy, which can lie above or below the true saddle. Where the way in has a top too, the values are for the one whose free energy at 500 K is estimated to be higher, and each rate takes whichever is higher by its own method and temperature. A second learned potential also annealed some of the best structures, and its structure is used where DFT found that clearly lower. A lower pose or path, or another reaction altogether, may exist.", "states": "All of these are r²SCAN+rVV10's, unless a key names another method. An atom's number is its place in the cell, and a bonded neighbour is any atom within about 1.3 times the sum of the covalent radii, which at a saddle can be a mere contact. Energies count from the surface before the step, with any arriving gas far away. The dipole is the whole cell's, and is positive where its positive end is on top. The room above a site is the mean distance to the inhibitors' nearest heavy atom from points 1.5, 3 and 4.5 Å above it, each counted up to 6 Å. Positions are those of the precursor and the atoms that hold it, with the vacuum along +z.", "rates": "Rates are by transition-state theory, from each named method's energies on r²SCAN+rVV10's structures, with a value for each temperature. The spread is the range of the methods' logarithms. rev-vdW-DF2 and optB88-vdW are close kin, so their agreement shows little. Gases are ideal, with their translation, rigid rotation, symmetry number and spin. Estimated vibrations come from a rule of ours, which turns a gas's rigid motions into soft vibrations and is fitted to calculated ones, so their prefactors are only typical ones. On 919 calculated states, most of them outside that fit, it misses the free energy's thermal part by 12% on average (about 13-fold in a rate at 280 °C), and by far more with bulky ligands, so it's shifted to match a like calculated state where there is one. For a bulky precursor that is bonded or reacting on an insulator's layer, that shift instead comes from fits of ours to how tightly its structure is held, made on about 4,000 calculated states. With each face left out in turn, they miss those states' thermal part by 5% on average (about threefold in a rate at 250 °C). They're less sure in the most crowded states, and at a top that is no saddle. On a conductor's layer the same fits are used, and are less sure, since they were made on insulators. They're corrected there by half of their mean miss on the clean face, for that precursor or else for others. Every site is taken to cover 0.2 nm², to match the calculated one, to ignore its neighbours and to trap each molecule that strikes it while it's empty. Desorption follows from that by detailed balance. “At once” marks a constant over kT/h, about 10¹³ s⁻¹, where this theory fails and no spread is given. A reaction's rate is how fast an unreacted site is converted for good, if that were its only reaction. A product can fall back until its by-product leaves, or until a further step uses it up, which is assumed to take a second. Only the time that a site spends unreacted is counted, so a rate can exceed that step's. The rate includes the wait for a molecule, so it can't exceed the collisions, and methods that all reach that limit may still differ on the barrier. Tunnelling, other conformers and a weakly bound molecule's free gliding are left out, so the spread isn't the whole error. These are single steps on an ideal face, and not rates of growth."}, "known_errors": ["This method's transition states missed our check against measurements: r²SCAN+rVV10 put 18 of 19, mostly of small molecules on silicon and metals, lower against the gas than experiments do, and was off by 0.38 eV on average (76% of their mean size, or 3.7 decades in a rate at 250 °C), and rev-vdW-DF2 by 0.30 eV (59%). A second check judged r²SCAN+rVV10's mean errors by pass marks that we fixed beforehand. Its measurements are mostly of small molecules, and its desorptions mostly of weakly bound ones, near 200 K. The 55 free-energy barriers to desorption from metals were 22% off, mostly too high, which passes, but is no better than guessing one value for all (rev-vdW-DF2 was 30% off, mostly too low, and misses). Without Au and Ag r²SCAN+rVV10's error is 32%, which would miss. The 31 on bare oxides and graphite were 18% off, which passes (rev-vdW-DF2 was 29% off, and misses). The 20 prefactors of desorption were 1.5 decades off, mostly too high, which only just passes, but is no better than guessing one value for all. The 16 free-energy barriers to a first reaction on metals were 26% off, mostly too low, which misses (rev-vdW-DF2 was 26% off, mostly too low, and misses). The 14 free-energy barriers to a layer's decomposition on metals were 51% off, mostly too high, which misses, and is no better than guessing one value for all (rev-vdW-DF2 was 50% off, and misses). The worst was four times too high, in a perfect layer that left its fragments no free site, and 3 more layers gave no value. The 10 chances that a precursor reacts at a collision were 4.2 decades off, too high in 8, which misses, and is no better than guessing one value for all (rev-vdW-DF2 was 4.0 decades off, too high in 8, and misses). About half of those references are our estimates from the dose that saturates a face, whereas the calculation is for its best site. The 12 chances that H₂ or CH₄ reacts at a collision with a metal were 1.6 decades off, too high in 12, which passes (rev-vdW-DF2 was 1.0 decades off, too high in 10, and passes). The 43 full layers' densities were 27% off, which misses. On metals the outcome was right for 42 of 43 molecules that react on heating, and 18 of 27 that leave whole, which misses. Another 5 of its slowest cases hadn't ended. No rate was checked for a precursor of Mo, Ru or Hf, on a native oxide, or for any precursor on a layer.", "The layer is one packing in a small periodic cell, on an ideal slab, and a missing molecule repeats in every cell. A real layer has a range of gaps, and boundaries and dirt, and can spread aside to make room. A co-reactant can also change it, as by hydrolysing a silane's remaining ligands. So these numbers don't say whether a real film grows. No barrier in a layer has been checked against a measurement.", "Forty cases on layers were searched again, from another seed and with twice the effort. In r²SCAN+rVV10, 76 bound states moved by 0.06 eV on average (5% of the binding), and three were lower by 0.2 to 0.9 eV. 126 reactions' tops moved by 0.15 eV (13% of their mean distance from the gas's level): 12 were lower by 0.2 to 1.3 eV, and 14 higher by 0.2 to 1.0. So the fastest rate at 250 °C moved over a hundredfold on 17 of 75 faces. Both searches share their potentials and their rules for sites, and can miss the same path.", "Outside the rates, energies are electronic ones, extrapolated to no smearing, with no zero-point, thermal or entropy terms and no spin–orbit coupling. They hold for this slab and coverage, and the slab's size wasn't varied for this case.", "These are calculated steps on ideal slabs, and no forecast of whether or where a film grows, even where the methods agree. A rule that we built on such steps called 22 of 50 published cases of selective deposition rightly (44%), where always saying “no selectivity” gets 25."], "on_the_full_layer": {"the_layer_alone": {"room_above_the_roomiest_site_Å": 2.3, "work_function_eV": 3.55, "dipole_e_Å": -1.08}, "binding": {"doubts": ["Some of these results are doubtful; see the notes after them."], "value": {"quantity": "adsorption energy of the whole precursor, which is negative where it binds", "eV": {"r²SCAN+rVV10": -0.34, "optB88-vdW": -0.45, "rev-vdW-DF2": -0.28}, "agreement": "The slab's 3 methods with dispersion agree on the sign, and span 0.17 eV, or 50% of r²SCAN+rVV10's value."}, "held_by": "no bond or hydrogen bond, going by distances", "shortest_distances_Å": {"its O to an inhibitor's H": 2.73}, "height_of_its_Mo_above_the_undisturbed_layer's_highest_heavy_atom_Å": 3.6, "bader_charge_of_the_bound_molecule_e": -0.02, "notes": ["optB88-vdW's values are less sure, since the program warned of the bound precursor (density in vacuum).", "rev-vdW-DF2's values are less sure, since the program warned of the bound precursor (density in vacuum)."], "notes_on_the_results": {"doubts": ["The program warned of the electronic state or energy of the bound precursor (density in vacuum)."]}}, "reactions": [{"sort": "scission of its Mo–CO bond", "equation": "Mo(CO)₆ → Mo(CO)₅* + CO*"}], "not_searched": ["No attack on the inhibitor was searched, since none of the usual sorts suits it and this precursor.", "The clean face's reaction Mo(CO)₆ → MoC₆O₆*, with new covalent bonds wasn't searched here."], "rates": {"celsius": [150, 250, 350], "gas_pressure_Pa": 10, "log10_collisions_with_a_site_per_second": [4.2, 4.2, 4.1], "the_whole_molecule": {"vibrations": "estimated", "entropy_of_adsorption_J_per_mol_K_at_250_C_and_1_bar": -162, "desorption": {"log10_rate_constant_per_second": {"r²SCAN+rVV10": ["at once", "at once", "at once"], "rev-vdW-DF2": ["at once", "at once", "at once"], "optB88-vdW": [12.4, "at once", "at once"]}}, "log10_share_of_sites_taken_if_it_did_not_react": {"r²SCAN+rVV10": [-9.5, -10.1, -10.5], "rev-vdW-DF2": [-10.2, -10.7, -10.9], "optB88-vdW": [-8.2, -9.0, -9.6], "spread": [2.0, 1.7, 1.3]}}, "reactions": [{"equation": "Mo(CO)₆ → Mo(CO)₅* + CO*"}]}}, "on_the_layer_with_one_molecule_missing": {"the_layer_alone": {"room_above_the_roomiest_site_Å": 2.1, "work_function_eV": 3.58, "dipole_e_Å": -1.09}, "binding": {"value": {"quantity": "adsorption energy of the whole precursor, which is negative where it binds", "eV": {"r²SCAN+rVV10": -0.63, "optB88-vdW": -0.79, "rev-vdW-DF2": -0.51}, "agreement": "The slab's 3 methods with dispersion agree on the sign, and span 0.28 eV, or 44% of r²SCAN+rVV10's value."}, "held_by": "no bond or hydrogen bond, going by distances", "shortest_distances_Å": {"its O to an inhibitor's H": 2.58}, "height_of_its_Mo_above_the_undisturbed_layer's_highest_heavy_atom_Å": 1.3, "bader_charge_of_the_bound_molecule_e": -0.03}, "reactions": [{"sort": "scission of its Mo–CO bond", "equation": "Mo(CO)₆ → Mo(CO)₅* + CO*"}], "not_searched": ["No attack on the inhibitor was searched, since none of the usual sorts suits it and this precursor.", "The clean face's reaction Mo(CO)₆ → MoC₆O₆*, with new covalent bonds wasn't searched here."], "rates": {"celsius": [150, 250, 350], "gas_pressure_Pa": 10, "log10_collisions_with_a_site_per_second": [4.2, 4.2, 4.1], "the_whole_molecule": {"vibrations": "estimated", "entropy_of_adsorption_J_per_mol_K_at_250_C_and_1_bar": -162, "desorption": {"log10_prefactor_per_second_at_250_C": 16.4, "arrhenius_activation_energy_eV_at_250_C": {"r²SCAN+rVV10": 0.52, "rev-vdW-DF2": 0.39, "optB88-vdW": 0.68}, "log10_rate_constant_per_second": {"r²SCAN+rVV10": [10.2, 11.4, 12.2], "rev-vdW-DF2": [11.7, 12.6, "at once"], "optB88-vdW": [8.3, 9.9, 10.9], "spread": [3.4, 2.7, null]}}, "log10_share_of_sites_taken_if_it_did_not_react": {"r²SCAN+rVV10": [-6.0, -7.3, -8.1], "rev-vdW-DF2": [-7.5, -8.5, -9.1], "optB88-vdW": [-4.1, -5.8, -6.8], "spread": [3.4, 2.7, 2.3]}}, "reactions": [{"equation": "Mo(CO)₆ → Mo(CO)₅* + CO*"}]}}, "run_times": ["annealing of the layer with the learned potential PET-MAD and D3(BJ), 2 runs (295 to 310 atoms): 597 to 1,050 s each on 32 vCPUs (AMD EPYC).", "search for the precursor's poses on the layer with the learned potential PET-MAD and D3(BJ), 2 runs (308 to 323 atoms): 996 to 1,135 s each on 32 vCPUs (AMD EPYC).", "search for the precursor's reaction in the layer with the learned potential PET-MAD and D3(BJ), 2 runs (308 to 323 atoms): 2,282 to 3,152 s each on 32 vCPUs (AMD EPYC, Intel Xeon).", "r²SCAN+rVV10 relaxation of a molecule in the DFT code, with the learned potential PET-MAD choosing the steps (13 atoms): 85 s on 8 vCPUs (AMD EPYC).", "r²SCAN+rVV10 single point of a molecule in the DFT code, with a search for lower electronic states (13 atoms): 46 s on 8 vCPUs (AMD EPYC).", "r²SCAN+rVV10 relaxation, with the learned potential PET-MAD choosing the steps, 7 runs (308 to 323 atoms): 207 to 1,148 s each on 32 vCPUs (AMD EPYC, Intel Xeon).", "anneals by molecular dynamics, and relaxations with a learned potential, and not DFT, 4 runs (308 to 323 atoms): 92 to 132 s each on one shared H100.", "r²SCAN+rVV10 single point, with a search for lower electronic states, 7 runs (295 to 323 atoms): 781 to 2,571 s each on 32 vCPUs (AMD EPYC, Intel Xeon).", "r²SCAN+rVV10 held relaxation, with the learned potential PET-MAD choosing the steps (323 atoms): 341 s on 32 vCPUs (AMD EPYC).", "rev-vdW-DF2 single point, with a search for lower electronic states, 7 runs (295 to 323 atoms): 239 to 1,357 s each on 32 vCPUs (AMD EPYC, Intel Xeon).", "optB88-vdW single point, with a search for lower electronic states, 7 runs (295 to 323 atoms): 255 to 1,272 s each on 32 vCPUs (AMD EPYC, Intel Xeon).", "rev-vdW-DF2 single point of a molecule in the DFT code, with a search for lower electronic states (13 atoms): 25 s on 8 vCPUs (AMD EPYC).", "optB88-vdW single point of a molecule in the DFT code, with a search for lower electronic states (13 atoms): 25 s on 8 vCPUs (AMD EPYC).", "r²SCAN+rVV10 relaxation, with the learned potential PET-MAD choosing the steps, 4 runs (295 atoms): 167 to 1,055 s each on 16 vCPUs (AMD EPYC, Intel Xeon).", "r²SCAN+rVV10 search for a saddle in the DFT code, with the learned potential PET-MAD choosing the steps, 2 runs (308 atoms): 1,690 to 2,045 s each on 32 vCPUs (AMD EPYC)."]}